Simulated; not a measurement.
{"property": "formation energy and charge levels of a defect in a 2D semiconductor or insulator", "host": "monolayer WTe₂ (2H)", "formula": "WTe2", "defect": "an adatom of O", "symbol": "O_ad", "series": ["Adatoms on monolayer WTe₂, with what is put in changing", "Monolayers with O as an adatom, with the host changing"], "method": "Plane-wave PAW DFT in our DFT code, on a free-standing monolayer that repeats only in its plane, with no symmetry and no vibrations. r²SCAN+rVV10 made 98 rough relaxations in a cell of 36 sites at one k-point, from different sites, remade bonds, random moves and net spins, and from the lowest neutral shapes among 120 relaxations in the learned potential PET-MAD and in another. r²SCAN+rVV10 relaxed the lowest few at each charge in the main cell of 108 sites at Γ, and HSE06, which has no dispersion here, relaxed the lowest few of those, and each charge's shape at the next. r²SCAN+rVV10 also tried HSE06's lowest. rev-vdW-DF2 relaxed only r²SCAN+rVV10's lowest, or failing that HSE06's. Each of these three functionals has its own lattice, which is held. Forces were brought under 0.025 eV/Å. The charges from −2 to +2 were tried. The screened hybrid is a single point on HSE06's structure. It is r²SCAN with a share of exact exchange that follows the sheet's calculated screening, from 5% at short range to 100% at long range. Spin–orbit coupling is only in the values that name it, which are single points with any moment along the normal. Each listed charge's lowest state in the main cell was tested by our DFT code's search for lower electronic states. A charged cell is corrected to a lone defect by our own form of the dielectric-slab correction (after Komsa and others, Phys. Rev. X 4, 031044), with r²SCAN+rVV10's static polarisabilities and the far atoms' potentials.", "lab_check_and_known_error": "This kind missed its lab check for levels, sites and ionisation energies, and passed it for the type of doping. The levels were measured by tunnelling in Mo and W dichalcogenides on substrates, while these sheets are free, and are themselves uncertain by 0.1 to 0.35 eV. With spin–orbit shifts added, HSE06's one-electron levels missed 21 measured depths by 0.30 eV on average (14% of the gap, against a mark of 10%), mostly by being shallower, and ordered 87% of clearly different pairs rightly. Its charge transition levels missed 12 by 0.29 eV (15%), the screened hybrid's by 0.27 (14%), and both ordered only 55% rightly. HSE06 had the measured type of doping in 24 of 26 cases, and the site, shape or spin in 10 of 14, some of them measured on thicker crystals, and two hosts' ionisation energies missed by 3% on average. Before doubtful measurements were set aside those were 25 of 29, 10 of 15 and, for three hosts, 6%. No formation energy was checked against a measurement. In r²SCAN+rVV10, and mostly in Mo and W dichalcogenides, a cell about twice as large moved formation energies and levels by 0.02 eV on average (under 1% of the mean energy or gap), though a shallow carrier's can move by 0.2. In that functional VASP repeated 49 formation energies to 0.02 eV on average (0.7% of their mean size), and 99 levels to under 0.01 eV (0.3% of the gap). In 59 cases from across this kind, a search with three times the starts found an HSE06 state that was over 0.1 eV lower (4% of a typical gap) at 10 of 195 charges, by up to 0.85 eV, though at none in a Mo or W dichalcogenide.", "definitions": "A defect counts as named while its guests stay near their sites and no other atom leaves its own by most of a bond. Other defects of the same atoms, such as swaps, weren't searched in full. Charge transition levels are thermodynamic, between the lowest shapes and spins found at each charge, and include the weakly screened energy of charging a sheet in vacuum. Of the band gaps, only the screened hybrid's and G₀W₀'s have that energy too, so a level just beyond another method's edge (a negative depth) can be inside a free sheet's gap. The screened hybrid's depths can be a few tenths of an eV too large, as its gap is mostly wider than G₀W₀'s and lacks spin–orbit coupling. A substrate or a dielectric would narrow the gap, and make donors and acceptors shallower. A carrier spreads over the cell if its mean weight on the outer half of the atoms is over 60% of that on all. A charge that is only such a carrier isn't counted, and a method that doesn't hold a charge has no value for its levels. A defect that is positive at mid-gap acts as a donor, and one that is negative as an acceptor, while a neutral one may still be a deep trap. There two charges are given where a level lies within 0.1 eV, and a neutral defect's spread carrier counts as given up. The screening length is 2π times the in-plane polarisability. One-electron levels are Kohn–Sham eigenvalues above that method's valence band, aligned by the far atoms with no charge correction. They're among the ten bands on either side of the last filled one, less those that spread over the cell. Without spin or spin–orbit coupling each holds two electrons. HSE06's solid reservoirs have r²SCAN+rVV10's cells, which are scaled to its own minimum unless they hold layers, chains or molecules. In a limit that is rich in one of the host's elements, the monolayer sets the other's, and no further compound is considered. A method in which the monolayer is unstable against its elements has no such limits. Heights count from the bent sheet, and nearest atoms are in Å from the defect's middle, with z along the normal. Moments are Hirshfeld's. A small v is a vacancy.", "notes": ["This semiconducting 2H form of WTe₂ is metastable. In r²SCAN+rVV10 the 1T′ monolayer is 0.12 eV lower for each formula unit.", "In HSE06 and r²SCAN+rVV10 neutral O_ad is metastable, since the same atoms are lower as another defect, which is described at the end. No barrier between them was calculated, and no other neutral value is of that form.", "O_ad(-1) is counted, in r²SCAN+rVV10 and the runs that start from it, with another shape. There: One O lies 1.74 Å from the sheet's middle plane, bridging two atoms, with 1 Te at 1.91 Å and 1 W at 2.01 Å. Of the host's atoms, these have drawn together: W–W from 3.54 to 3.18 Å. Of the host's atoms, these have drawn apart: Te–W from 2.72 to 3.55 Å.", "In HSE06 the level to the charge +2 lies well inside the valence band, and isn't listed.", "In HSE06 the level to the charge +1 lies well inside the valence band, and isn't listed.", "In HSE06 the level to the charge -2 lies well inside the conduction band, and isn't listed.", "In the screened hybrid the charge -1 is stable over less than 0.15 eV, which is within the method's error."], "host_values": {"lattice_constants_Å": {"HSE06": [3.52], "r²SCAN+rVV10": [3.538], "rev-vdW-DF2": [3.541]}, "bonds_in_HSE06_Å": {"W–Te": [2.71]}, "band_gap_eV": {"HSE06": 1.53, "screened hybrid": 1.9, "r²SCAN+rVV10": 1.18, "rev-vdW-DF2": 1.1, "r²SCAN+rVV10 with spin–orbit coupling": 0.86, "G₀W₀ from r²SCAN, on HSE06's structure": 1.71}, "valence_band_from_the_vacuum_eV": {"HSE06": -5.0, "screened hybrid": -5.2, "r²SCAN+rVV10": -4.88, "rev-vdW-DF2": -4.9, "r²SCAN+rVV10 with spin–orbit coupling": -4.59}, "static_screening_length_in_r²SCAN+rVV10_Å": 61.4, "carriers_trapped_by_the_perfect_sheet": {"about": "In the same cells and methods, the sheet with no defect was searched for a pair of holes or of electrons that traps itself, from joined atoms and broken bonds, and in HSE06 for a single carrier, from a few distortions. A positive depth means that they are lower trapped than in the band, and a negative one that the state is metastable. No barrier to trapping was calculated, and none of this was checked against a measurement.", "states": [{"carriers": "an electron", "structure_in_HSE06": "No bond is made or broken. The largest moment is 0.49 μB, on W.", "transition": "(0/-1)", "below_the_conduction_band_eV": {"HSE06": -0.28, "screened hybrid": -0.08}}]}, "formation_energy_eV_per_formula_unit": {"HSE06": -0.39, "r²SCAN+rVV10": 0.01, "rev-vdW-DF2": 0.06}}, "formation_energy_when_neutral_eV": {"caution": "Some of these results are doubtful; see the notes after them.", "from O₂ gas": {"HSE06": 0.32, "r²SCAN+rVV10": 0.07, "rev-vdW-DF2": 0.0}, "notes_on_the_results": {"caution": ["At the charge 0 the same atoms were 0.9 eV lower as another defect, in HSE06, which isn't counted."]}}, "energy_released_as_the_free_neutral_atom_joins_the_sheet_eV": {"HSE06": 2.4, "r²SCAN+rVV10": 2.76, "rev-vdW-DF2": 3.08}, "charge_with_the_Fermi_level_at_mid_gap": {"HSE06": "0", "screened hybrid": "0", "r²SCAN+rVV10": "0", "rev-vdW-DF2": "0"}, "charges_stable_within_the_gap": {"HSE06": [0], "screened hybrid": [0, -1]}, "charge_transition_levels": [{"transition": "(0/-1)", "caution": "Some of these results are doubtful; see the notes after them.", "from_the_vacuum_eV": {"HSE06": -3.39, "screened hybrid": -3.41, "r²SCAN+rVV10": -3.5, "rev-vdW-DF2": -3.55, "r²SCAN+rVV10 with spin–orbit coupling": -3.52}, "above_the_valence_band_eV": {"HSE06": 1.61, "screened hybrid": 1.79, "r²SCAN+rVV10": 1.38, "rev-vdW-DF2": 1.35, "r²SCAN+rVV10 with spin–orbit coupling": 1.07}, "below_the_conduction_band_eV": {"HSE06": -0.08, "screened hybrid": 0.11, "r²SCAN+rVV10": -0.2, "rev-vdW-DF2": -0.25, "r²SCAN+rVV10 with spin–orbit coupling": -0.21}, "notes_on_the_results": {"caution": ["In HSE06 and the screened hybrid the perfect sheet's own level for trapped electrons is deeper than this one or within 0.2 eV of it, so in this step the defect holds them little better, if at all. At the charge -1, r²SCAN+rVV10 has another shape or spin than HSE06, and rev-vdW-DF2 starts from that. At the charge 0 the same atoms were 0.9 eV lower as another defect, in HSE06, which isn't counted. At the charge -1 the same atoms were 1.1 eV lower as another defect, in r²SCAN+rVV10's rough search, which isn't counted."]}}], "agreement_of_the_methods": "HSE06, r²SCAN+rVV10 and rev-vdW-DF2 disagree on the sign of the formation energy from the elements, and span 0.32 eV, or 100% of the largest. HSE06, screened hybrid, r²SCAN+rVV10 and rev-vdW-DF2 agree on its charge at mid-gap. From the vacuum, the 4 functionals' (0/-1) levels span 0.16 eV, or 10% of HSE06's gap.", "states": [{"charge": 0, "method": "HSE06", "net_spin_μB": 0, "structure": "One O lies 1.52 Å beyond the sheet's outer plane of atoms, in line with a site of Te along the normal, with 1 Te at 1.82 Å. Of the host's atoms, these have drawn together: Te–Te from 3.59 to 3.14 Å.", "Bader_charges_e": ["O -1.10"], "one_electron_levels_in_the_gap_eV": {"HSE06": [], "r²SCAN+rVV10 with spin–orbit coupling": []}, "nearest_atoms": ["O 0.00 0.00 3.30", "Te 0.01 0.00 1.48", "Te -3.52 0.00 1.85", "Te -1.76 -3.05 1.85", "Te -1.75 3.06 1.85", "Te 1.77 -3.05 1.85", "Te 1.77 3.06 1.85", "Te 3.53 0.00 1.85", "W -1.93 1.12 -0.02", "W 0.01 -2.23 -0.02", "W 1.94 1.12 -0.02"], "next_states_found": [{"higher_by_eV": {"HSE06": 0.25}, "net_spin_μB": 0, "structure": "One O lies 1.79 Å from the sheet's middle plane, bridging two atoms, with 1 Te at 1.89 Å and 1 W at 2.04 Å. Of the host's atoms, these have drawn together: Te–Te from 3.52 to 3.16 Å (×2). Of the host's atoms, these have drawn apart: Te–W from 2.71 to 3.50 Å. The sheet bends by 0.1 Å across the cell."}]}, {"charge": -1, "method": "HSE06", "net_spin_μB": 1, "structure": "One O lies 1.51 Å beyond the sheet's outer plane of atoms, in line with a site of Te along the normal, with 1 Te at 1.83 Å. Of the host's atoms, these have drawn together: Te–Te from 3.59 to 3.10 Å.", "largest_moments_μB": ["W 0.45", "W 0.45", "W -0.14", "W 0.08", "W 0.08", "W -0.06", "W -0.06"], "Bader_charges_e": ["O -1.12"], "one_electron_levels_in_the_gap_eV": {"HSE06": ["0.91: up, filled, 71% on W, 29% on Te", "0.14: down, filled, 70% on W, 29% on Te"], "r²SCAN+rVV10 with spin–orbit coupling": ["0.08: filled", "0.41: filled", "0.85: empty"]}, "charge_correction_eV": 0.73, "nearest_atoms": ["O 0.00 0.00 3.28", "Te 0.06 -0.03 1.46", "Te -3.49 -0.02 1.83", "Te -1.73 3.03 1.83", "Te -1.78 -3.09 1.88", "Te 1.79 3.09 1.88", "Te 1.80 -3.06 1.81", "Te 3.55 -0.03 1.81", "W -1.89 1.09 -0.03", "W -0.07 -2.30 -0.02", "W 1.95 1.21 -0.02"], "next_states_found": [{"higher_by_eV": {"HSE06": 0.05}, "net_spin_μB": 1, "structure": "One O lies 1.74 Å from the sheet's middle plane, bridging two atoms, with 1 Te at 1.90 Å and 1 W at 2.02 Å. Of the host's atoms, these have drawn together: Te–Te from 3.52 to 3.17 Å and W–W from 3.52 to 3.16 Å. Of the host's atoms, these have drawn apart: Te–W from 2.71 to 3.54 Å. The sheet bends by 0.1 Å across the cell."}]}], "lowest_neutral_shapes_of_the_search": [{"method": "r²SCAN+rVV10, roughly, in the small cell", "above_the_lowest_eV": 0.0, "net_spin_μB": 0, "structure": "One O lies 1.55 Å beyond the sheet's outer plane of atoms, in line with a site of Te along the normal, with 1 Te at 1.83 Å. Of the host's atoms, these have drawn together: Te–Te from 3.60 to 3.17 Å."}, {"method": "r²SCAN+rVV10, roughly, in the small cell", "above_the_lowest_eV": 0.29, "net_spin_μB": 0, "structure": "One O lies 1.79 Å from the sheet's middle plane, bridging two atoms, with 1 Te at 1.91 Å and 1 W at 2.05 Å. Of the host's atoms, these have drawn together: Te–Te from 3.54 to 3.16 Å (×2). Of the host's atoms, these have drawn apart: Te–W from 2.72 to 3.51 Å."}, {"method": "r²SCAN+rVV10, roughly, in the small cell", "above_the_lowest_eV": 1.06, "net_spin_μB": 0, "structure": "One O lies 0.35 Å beyond the sheet's outer plane of atoms, bridging two atoms, with 1 Te at 1.93 Å and 1 W at 2.11 Å. Of the host's atoms, these have drawn together: Te–Te from 3.54 to 3.17 Å, W–W from 3.54 to 2.87 Å, W–W from 3.54 to 2.88 Å, W–W from 3.54 to 2.89 Å and W–W from 3.54 to 2.90 Å, among others. Of the host's atoms, these have drawn apart: Te–W from 2.72 to 3.24 Å."}], "the_same_neutral_atoms_as_another_defect": {"lower_by_eV": {"HSE06": 0.95, "r²SCAN+rVV10": 1.19}, "method": "HSE06", "net_spin_μB": 0, "structure": "One O lies in the sheet's middle plane, in a hollow, with 3 W at 2.07 Å."}, "run_times": ["r²SCAN+rVV10 single point in our DFT code (36 atoms): 15 s on 4 vCPUs (AMD EPYC).", "r²SCAN+rVV10 rough relaxations of the search, up to eight in turn, in our DFT code, 17 runs (37 atoms): 32 to 1,462 s each on 4 vCPUs (AMD EPYC, Intel Xeon).", "relaxations with a learned potential, and not DFT (37 atoms): 8 s on one shared H100.", "relaxations with the learned potential PET-MAD, and not DFT (37 atoms): 98 s on 16 vCPUs (AMD EPYC).", "r²SCAN+rVV10 single point in our DFT code, 7 runs (108 to 109 atoms): 62 to 232 s each on 16 vCPUs (AMD EPYC, Intel Xeon).", "r²SCAN+rVV10 relaxation in our DFT code, 17 runs (109 atoms): 87 to 796 s each on 16 vCPUs (AMD EPYC, Intel Xeon).", "HSE06 single point in our DFT code (108 atoms): 20 s on one H200.", "HSE06 relaxation in our DFT code, 12 runs (109 atoms): 15 to 50 s each on one H200.", "HSE06 relaxation in our DFT code, 4 runs (109 atoms): 530 to 2,384 s each on 16 vCPUs (AMD EPYC, Intel Xeon).", "r²SCAN+rVV10 search for a lower electronic state in our DFT code, 7 runs (109 atoms): 324 to 5,203 s each on 16 vCPUs (AMD EPYC, Intel Xeon).", "HSE06 search for a lower electronic state in our DFT code, 4 runs (109 atoms): 68 to 79 s each on one H200.", "HSE06 relaxation in our DFT code, 6 runs (109 atoms): 19 to 44 s each on one H100.", "HSE06 search for a lower electronic state in our DFT code, 2 runs (109 atoms): 3,534 to 7,165 s each on 32 vCPUs (AMD EPYC 9755).", "screened hybrid single point in our DFT code (108 atoms): 39 s on one H200.", "screened hybrid single point with a search for a lower electronic state in our DFT code, 2 runs (109 atoms): 69 to 194 s each on one H100.", "rev-vdW-DF2 single point in our DFT code (108 atoms): 44 s on 16 vCPUs (AMD EPYC).", "rev-vdW-DF2 relaxation with a search for a lower electronic state in our DFT code, 5 runs (109 atoms): 147 to 954 s each on 16 vCPUs (AMD EPYC, Intel Xeon).", "r²SCAN+rVV10 spin–orbit single point in our DFT code (108 atoms): 17 s on one H200.", "r²SCAN+rVV10 spin–orbit single point with a search for a lower electronic state in our DFT code (109 atoms): 27 s on one H100.", "screened hybrid single point with a search for a lower electronic state in our DFT code, 3 runs (109 atoms): 60 to 175 s each on one H200.", "r²SCAN+rVV10 spin–orbit single point with a search for a lower electronic state in our DFT code, 3 runs (109 atoms): 29 to 59 s each on one H200.", "HSE06 search for a lower electronic state in our DFT code (109 atoms): 84 s on one H100.", "r²SCAN+rVV10 search for a lower electronic state in our DFT code, in which at least one calculation stopped for want of memory (109 atoms): 614 s on 16 vCPUs (Intel Xeon).", "r²SCAN+rVV10 search for a lower electronic state in our DFT code (109 atoms): 32 s on one H100.", "r²SCAN+rVV10 spin–orbit single point with a search for a lower electronic state in our DFT code, in which at least one calculation stopped for want of memory (109 atoms): 1,474 s on 32 vCPUs (AMD EPYC).", "r²SCAN+rVV10 spin–orbit single point with a search for a lower electronic state in our DFT code (109 atoms): 3,870 s on 60 vCPUs (Intel Xeon)."]}